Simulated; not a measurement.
{"series": "F in place of the X (X is the site's own atom), at the dangling bond that H198 leaves in a stack of amorphous HfO₂ on monolayer MoS₂, and in stacks of the same bonding, by the sheet's metal", "what_changes": "the sheet's metal", "about": "These values are gathered from the members' own records, and the series may have further members that aren't given here. A pair of members is compared in the methods that have both. The methods disagree on it if two put it in opposite orders, each by more than any stated margin, and it's otherwise too close to tell if one is within that margin. Signs are counted likewise. A percentage is null where the mean size is within the margin. Agreement between methods doesn't show that they're right.", "quantities": [{"quantity": "the energy that passivation takes up, in eV, with atoms exchanged with their elements and the Fermi level at mid-gap in the material that each member names", "methods_and_checks": [{"for": ["Mo: a dangling bond on O, backed by two Hf, with monolayer MoS₂"], "about": "Plane-wave PAW DFT, with waves that fade out about a cutoff of 510 eV and end at 561, the one k-point (¼, ¼, ¼) and 0.01 eV of Gaussian smearing. The meta-GGA r²SCAN and the screened hybrid HSE06 each relaxed all the atoms, at a fixed lattice. In this stack r²SCAN has rVV10 and HSE06 has D3(BJ), and the others have no dispersion. In the model that corrects for periodic images, the sheet has its bulk crystal's permittivities over one layer's spacing, and a further 0.6 Å of vacuum, with smoothed edges, parts it from the insulator on each side. That width was fitted to the far atoms' potentials in 58 charged states of such stacks with glasses, and in five with h-BN. The learned potential PET-MAD proposed the forms. Each defect is in its lowest held charge, and a group such as OH is whole unless a note says otherwise. A layer's band edges are calculated apart, in the same functional on a k-mesh, and lined up by the potential at its inner atoms. They are the bulk material's, and lack a thin layer's confinement, though a monolayer's are those of the lone sheet. A crystal's have r²SCAN's shift from spin–orbit coupling, which nothing else has, and a glass's lie in the tails of its bands. Against 10 measured activation energies of H₂'s reaction with dangling bonds and of the H's loss, with zero-point terms, HSE06 was 0.35 eV off on average (16% of their size). That missed our marks, but beat predicting no change between like cases. The others' mean misses were: HISS 0.36 eV (17%), r²SCAN 0.39 eV (18%). At the Si and Ge of a channel, its barriers counted from H₂ in the gas were on average 0.33 eV too low (21%), and its energies to free an H atom 0.48 eV too high (18%). Some of the measured barriers count from H₂ dissolved in the oxide, which could move that first error by 0.1 eV (6%) either way. Those are all in Si, SiGe, SiC or SiO₂, and no other material's, passivant's or step's energy was checked. r²SCAN's anharmonic X–H stretches were on average 2.6% from 12 measured ones, some of them on free surfaces. That failed our check, as it did no better between like cases than predicting no change. Against 10 measured levels of dangling bonds at Si and SiC under SiO₂, HSE06 was 0.58 eV off on average (28% of the gap). That failed our check, as it did no better between like cases than predicting no change. On Si its +1/0 levels were on average 0.31 eV too low (28%), and its 0/−1 levels 0.13 eV too high (12%). On SiC those of a C adatom over a second-layer C, which may not be the measured centre, were 2.01 eV too high (62%). Against 46 measured levels of main-group defects in bulk crystals, placed in the middle of such stacks' channels, HSE06 gave a value for 43, and was 0.13 eV off on average (7% of the gap). That missed our marks, but beat predicting no change between like cases. Against 24 measured levels of transition metals placed likewise, HSE06 was 0.18 eV off on average (13% of the gap). That passed our check. Against 9 measured levels in insulators, which are less surely assigned, HSE06 gave a value for 7, and was 0.54 eV off on average (8% of the insulator's calculated gap), mostly too low. That missed our marks, but beat predicting no change between like cases. Against 36 measured valence offsets at insulators, HSE06 was 0.73 eV off on average (36% of their size), mostly too low. That missed our marks, but beat predicting no change between like cases. HSE06's isotropic hyperfine couplings were a median of 22% from 9 measured ones. That missed our marks, but beat predicting no change between like cases."}, {"for": ["W: a dangling bond on O, backed by two Hf, with monolayer WS₂"], "about": "Plane-wave PAW DFT, with waves that fade out about a cutoff of 510 eV and end at 561, the one k-point (¼, ¼, ¼) and 0.01 eV of Gaussian smearing. The meta-GGA r²SCAN and the screened hybrid HSE06 each relaxed all the atoms, at a fixed lattice. In this stack r²SCAN has rVV10 and HSE06 has D3(BJ), and the others have no dispersion. In the model that corrects for periodic images, the sheet has its bulk crystal's permittivities over one layer's spacing, and a further 0.6 Å of vacuum, with smoothed edges, parts it from the insulator on each side. That width was fitted to the far atoms' potentials in 58 charged states of such stacks with glasses, and in five with h-BN. The learned potential PET-MAD proposed the forms. Each defect is in its lowest held charge, and a group such as OH is whole unless a note says otherwise. A layer's band edges are calculated apart, in the same functional on a k-mesh, and lined up by the potential at its inner atoms. They are the bulk material's, and lack a thin layer's confinement, though a monolayer's are those of the lone sheet. A crystal's have r²SCAN's shift from spin–orbit coupling, which nothing else has, and a glass's lie in the tails of its bands. Against 10 measured activation energies of H₂'s reaction with dangling bonds and of the H's loss, with zero-point terms, HSE06 was 0.35 eV off on average (16% of their size). That missed our marks, but beat predicting no change between like cases. The others' mean misses were: HISS 0.36 eV (17%), r²SCAN 0.39 eV (18%). At the Si and Ge of a channel, its barriers counted from H₂ in the gas were on average 0.33 eV too low (21%), and its energies to free an H atom 0.48 eV too high (18%). Some of the measured barriers count from H₂ dissolved in the oxide, which could move that first error by 0.1 eV (6%) either way. Those are all in Si, SiGe, SiC or SiO₂, and no other material's, passivant's or step's energy was checked. r²SCAN's anharmonic X–H stretches were on average 2.6% from 12 measured ones, some of them on free surfaces. That failed our check, as it did no better between like cases than predicting no change. Against 10 measured levels of dangling bonds at Si and SiC under SiO₂, HSE06 was 0.58 eV off on average (28% of the gap). That failed our check, as it did no better between like cases than predicting no change. On Si its +1/0 levels were on average 0.31 eV too low (28%), and its 0/−1 levels 0.13 eV too high (12%). On SiC those of a C adatom over a second-layer C, which may not be the measured centre, were 2.01 eV too high (62%). Against 46 measured levels of main-group defects in bulk crystals, placed in the middle of such stacks' channels, HSE06 gave a value for 43, and was 0.13 eV off on average (7% of the gap). That missed our marks, but beat predicting no change between like cases. Against 24 measured levels of transition metals placed likewise, HSE06 was 0.18 eV off on average (13% of the gap). That passed our check. Against 9 measured levels in insulators, which are less surely assigned, HSE06 gave a value for 7, and was 0.54 eV off on average (8% of the insulator's calculated gap), mostly too low. That missed our marks, but beat predicting no change between like cases. Against 36 measured valence offsets at insulators, HSE06 was 0.73 eV off on average (36% of their size), mostly too low. That missed our marks, but beat predicting no change between like cases. HSE06's isotropic hyperfine couplings were a median of 22% from 9 measured ones. That missed our marks, but beat predicting no change between like cases."}], "members": [{"member": "Mo: a dangling bond on O, backed by two Hf, with monolayer MoS₂", "note": "At mid-gap HSE06 has the charge −1 when bare, and 0 with the passivant.", "HSE06": -2.88, "HISS": -3.18, "r²SCAN": -2.69}, {"member": "W: a dangling bond on O, backed by two Hf, with monolayer WS₂", "note": "At mid-gap HSE06 has the charge −1 when bare, and 0 with the passivant.", "HSE06": -2.48, "HISS": -2.73, "r²SCAN": -2.34}], "agreement": {"margin": 0.05, "all methods": {"on_each_member's_sign": {"agree": 2, "disagree": 0}, "on_each_pair's_order": {"agree": 1, "disagree": 0}}, "HISS against HSE06": {"on_each_member's_sign": {"agree": 2, "disagree": 0}, "on_each_pair's_order": {"agree": 1, "disagree": 0}, "mean_difference": -0.275, "mean_absolute_difference_as_percent_of_the_mean_size": 10.3, "mean_absolute_difference_in_changes_between_members_as_percent_of_their_mean_size": 12.5}, "r²SCAN against HSE06": {"on_each_member's_sign": {"agree": 2, "disagree": 0}, "on_each_pair's_order": {"agree": 1, "disagree": 0}, "mean_difference": 0.165, "mean_absolute_difference_as_percent_of_the_mean_size": 6.2, "mean_absolute_difference_in_changes_between_members_as_percent_of_their_mean_size": 12.5}}}]}